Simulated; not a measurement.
{"formula": "Na5Fe2(CO3)2(PO4)2", "space_group": "Pm", "property": "relaxed structure and formation energy", "method": {"name": "r²SCAN+U (U = 2.5 eV on Fe)", "program": "dft", "known_error": "On oxides and halides with a U in our tests, it missed measured formation enthalpies by 0.03 eV per atom and volumes by 1% on average. Its competing phases and elements may have used any of our builds. Put on one zero, their energies agreed within 0.13 meV per atom in nine of ten, but about one magnetic run in fifty ended in another state."}, "notes": ["A learned potential took the relaxation's first steps, and DFT finished it. No distortion of lower symmetry was looked for, except any that an order of spins or orbitals brings, so the crystal may be unstable against one.", "The hull is built from a list of measured and predicted phases of these elements, in the same method. Most of those were relaxed by a learned potential and then loosely by DFT, which in a few left the potential's cell as it was.", "The energies of the metals with a U, and of O₂, F₂ and Cl₂, each have a shift that is fitted to measured formation enthalpies.", "A label such as Na1 counts that element's sites, in the structure's order.", "The formation energy is relative to bcc Na, Fe's fitted energy, graphite, black P (measured enthalpies usually start from red P or else from white P, which lies higher) and O₂'s fitted energy.", "Its gap is called direct or indirect in the zone of the magnetic cell, which is twice as large as the crystal's primitive cell and folds its bands.", "In our tests on oxides, the gap in r²SCAN with a U missed measured ones by 0.5 eV on average, and was about as often too wide as too narrow.", "r²SCAN+U can choose the wrong magnetic order, or give one to a crystal that really has none."], "caution": "Some of these results are doubtful; see the notes after them.", "structure": {"cell": {"a": 5.137, "b": 6.549, "c": 8.946, "beta": 90.61}, "sites": [["Na", "1a", 0, 0, 0], ["Na", "2c", 0.0087, 0.2549, 0.6773], ["Na", "2c", 0.5183, 0.2474, 0.1711], ["Fe", "1a", 0.5489, 0, 0.5655], ["Fe", "1b", 0.9805, 0.5, 0.277], ["C", "1a", 0.4915, 0, 0.8584], ["C", "1b", 0.0318, 0.5, 0.9987], ["P", "1a", 0.0665, 0, 0.3393], ["P", "1b", 0.4787, 0.5, 0.5008], ["O", "1a", 0.2846, 0, 0.7761], ["O", "1a", 0.3657, 0, 0.3495], ["O", "1a", 0.4747, 0, 0.0013], ["O", "1a", 0.7163, 0, 0.7955], ["O", "1a", 0.9464, 0, 0.4941], ["O", "1b", 0.0647, 0.5, 0.8611], ["O", "1b", 0.1779, 0.5, 0.4667], ["O", "1b", 0.2257, 0.5, 0.0961], ["O", "1b", 0.6156, 0.5, 0.3465], ["O", "1b", 0.8051, 0.5, 0.0619], ["O", "2c", 0.5506, 0.3094, 0.5888], ["O", "2c", 0.9762, 0.1884, 0.2457]], "relaxed_in": "r²SCAN+U (U = 2.5 eV on Fe)", "before_relaxation": {"source": "a calculated one from the Materials Project", "space_group": "Pm", "cell": {"a": 5.243, "b": 6.645, "c": 9.031, "beta": 90.83}, "sites": [["Na", "1a", 0, 0, 0], ["Na", "2c", 0.0064, 0.2552, 0.6758], ["Na", "2c", 0.5146, 0.2468, 0.1725], ["Fe", "1a", 0.5433, 0, 0.5666], ["Fe", "1b", 0.9785, 0.5, 0.2754], ["C", "1a", 0.4895, 0, 0.8587], ["C", "1b", 0.0291, 0.5, 0.9978], ["P", "1a", 0.0604, 0, 0.3396], ["P", "1b", 0.4788, 0.5, 0.4997], ["O", "1a", 0.2852, 0, 0.7751], ["O", "1a", 0.3561, 0, 0.353], ["O", "1a", 0.4712, 0, 0.0014], ["O", "1a", 0.7123, 0, 0.7964], ["O", "1a", 0.9361, 0, 0.4928], ["O", "1b", 0.0578, 0.5, 0.8598], ["O", "1b", 0.1828, 0.5, 0.4616], ["O", "1b", 0.2226, 0.5, 0.0949], ["O", "1b", 0.6195, 0.5, 0.3473], ["O", "1b", 0.8058, 0.5, 0.0623], ["O", "2c", 0.5463, 0.3105, 0.5886], ["O", "2c", 0.9741, 0.1877, 0.2449]]}}, "values": {"formation_energy_eV_per_atom": -2.136, "energy_above_hull_meV_per_atom": 7, "band_gap_eV": 0.72, "gap_is_direct": true, "least_direct_gap_eV": 0.72, "density_g_per_cm3": 2.96, "volume_Å3_per_atom": 12.04, "magnetic_order": "antiferromagnetic", "kind_of_order_is_decided_in_this_method": true, "net_moment_μB_per_formula_unit": 0.0, "dimensions_of_bonding": 3, "is_polar": true, "nearest_neighbours_Å": {"C–O": 1.24, "P–O": 1.52, "Fe–O": 1.97, "Na–O": 2.23}, "neighbours": {"Na1": "6 O at 2.33 to 2.70 Å and 4 C (1 at 2.84, 1 at 2.89 and 2 at 3.28 Å)", "Na2": "7 O at 2.31 to 2.92 Å [distorted NaO₇ pentagonal bipyramid]", "Na3": "7 O (6 at 2.23 to 2.47 and 1 at 2.90 Å)", "Fe1": "6 O at 2.04 to 2.33 Å", "Fe2": "6 O at 1.97 to 2.12 Å [FeO₆ octahedron, angles 63 to 111°]", "C1": "3 O (1 at 1.28 and 2 at 1.29 Å)", "C2": "3 O (1 at 1.24, 1 at 1.30 and 1 at 1.32 Å) and 6 Na (2 at 3.28, 2 at 3.29 and 2 at 3.36 Å)", "P1 and P2": "4 O at 1.52 to 1.57 Å", "O1 and O4": "1 C at 1.29 Å, 1 Fe at 2.22 to 2.33 Å and 3 Na at 2.33 to 2.49 Å", "O2, O5 and O7": "1 P at 1.52 to 1.57 Å, 1 Fe at 1.97 to 2.15 Å and 2 Na at 2.36 to 2.63 Å", "O3": "1 C at 1.28 Å and 4 Na (2 at 2.23, 1 at 2.44 and 1 at 2.70 Å)", "O6": "1 C at 1.24 Å and 2 Na at 2.31 Å", "O8 and O10": "1 C at 1.30 to 1.32 Å, 1 Fe at 2.06 to 2.12 Å (C–O–Fe 91 to 93°) and 2 Na at 2.33 to 2.43 Å", "O9": "1 P at 1.56 Å, 1 Fe at 1.98 Å (P–O–Fe 136°) and 2 Na at 2.33 Å", "O11": "1 P at 1.52 Å, 1 Fe at 2.04 Å (P–O–Fe 140°) and 2 Na at 2.50 and 2.92 Å", "O12": "1 P at 1.56 Å, 1 Fe at 2.06 Å (P–O–Fe 135°) and 3 Na (1 at 2.47, 1 at 2.52 and 1 at 2.90 Å)"}, "shortest_distances_of_other_pairs_Å": {"Na–Fe": 3.04, "Na–P": 3.05, "Na–Na": 3.21}, "lowest_mixture_of_other_formulas": [{"formula": "Na3Fe(CO3)(PO4)", "space_group": "P2_1/m", "share_of_atoms": 0.52, "formation_energy_eV_per_atom": -2.16, "structure_is_from": "the Materials Project"}, {"formula": "Na3Fe(PO4)2", "space_group": "C2/c", "share_of_atoms": 0.28, "formation_energy_eV_per_atom": -2.396, "structure_is_from": "the Materials Project"}, {"formula": "NaFe(CO3)2", "space_group": "R-3", "share_of_atoms": 0.2, "formation_energy_eV_per_atom": -1.742, "structure_is_from": "Alexandria"}], "energy_above_that_mixture_meV_per_atom": 7}, "notes_on_the_results": {"notes": ["Through its 6 O, Na1 shares edges with 6 Na, 2 C and 1 P, and corners with 2 Na (Na–O–Na 179°) and 4 Fe. Through its 7 O, Na2 shares faces with 1 Na and 1 Fe, edges with 2 Na, 1 Fe and 1 P, and corners with 2 Na, 1 Fe, 3 C and 2 P. Through its 7 O, Na3 shares faces with 1 Na and 1 Fe, edges with 3 Na, 1 Fe and 1 P, and corners with 2 Na, 1 Fe, 3 C and 2 P. Through its 6 O, each Fe shares faces with 2 Na, edges with 2 Na and 1 C, and corners with 4 Na and 4 P. Through its 3 O, C1 shares edges with 2 Na and 1 Fe, and corners with 6 Na. Through its 3 O, C2 shares an edge with 1 Fe, and corners with 6 Na. Through its 4 O, P1 shares edges with 3 Na, and corners with 4 Na and 4 Fe. Through its 4 O, P2 shares edges with 2 Na, and corners with 4 Na and 4 Fe.", "Another structure of this formula, one from the Materials Project in space group P-1, is level with the crystal, and has nearly the same volume.", "Occupations of the d shells' natural orbitals, out of 1 for each spin, with U = 2.5 eV on Fe: Fe1, majority 1.00 × 3, 0.99 × 2 and minority 0.99, 0.12, 0.07, 0.03 × 2; Fe2, majority 1.00 × 3, 0.99 × 2 and minority 0.29, 0.23, 0.09, 0.07 × 2.", "The electrons with a U may settle in several states, and this is the lowest that a search found in this cell."]}, "run_times": {"relaxation_and_ground_state": ["The learned potential PET-OMat, first guess at the structure, which DFT may not use (25 atoms): 14 s on 4 vCPUs (AMD EPYC).", "r²SCAN+U single point, 25 runs (spin-polarised): from 14 s (25 atoms, 36 k-points) to 3.8 min (50 atoms, 72 k-points) on 16 vCPUs (Intel Xeon), summing to 22 min.", "r²SCAN+U single point (25 atoms, 72 k-points, light settings): 50 s on 4 vCPUs (Intel Xeon).", "r²SCAN+U search for the lowest filling of the orbitals (25 atoms, 12 k-points, spin-polarised, light settings): 2.7 min on 4 vCPUs (Intel Xeon).", "r²SCAN+U search for the lowest filling of the orbitals (50 atoms, 6 k-points, spin-polarised, light settings): 50 s on 16 vCPUs (Intel Xeon).", "r²SCAN+U relaxation (25 atoms, 72 k-points, spin-polarised, 7 steps): 78 s on 16 vCPUs (Intel Xeon).", "r²SCAN+U single point with band energies, 2 runs (50 atoms, 72 k-points, spin-polarised): 5.7 min (bands at 30 k-points) and 11 min (bands at 128 k-points) on 16 vCPUs (Intel Xeon).", "Together these used 11 vCPU-hours."]}}